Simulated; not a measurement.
{"formula": "Ag2BiScSe4", "space_group": "P2/m", "property": "Bader charges", "method": {"name": "r²SCAN, with Bader's analysis of the density", "program": "our DFT code", "known_error": "In our tests on over 100 crystals, our DFT code's and VASP's mean charges of an element differed by 0.01 e in the median, and by about 0.3 e at most, in perchlorates, where our DFT code's match a calculation with all the electrons."}, "notes": ["Sites are numbered by element in the order of the structure's list, and are given only where an element's atoms differ by 0.05 e or more.", "A Bader charge is not an oxidation state: in a salt it's usually smaller, and in an alloy it also counts how the atoms share the space.", "Our own script averages the atoms' charges, and gives any maximum of the density on a bond between two like atoms of a non-metal or metalloid to those atoms.", "The values leave out spin–orbit coupling.", "The remaining notes are on the crystal's structure and ground state.", "r²SCAN puts Cu's and Ag's filled d levels too high, so such a compound's gap is typically 0.6 to 1.1 eV too narrow, and can close.", "With spin–orbit coupling a gap in r²SCAN is usually too narrow, so it needn't be nearer the real one than the gap without."], "structure": {"cell": {"a": 6.968, "b": 4.046, "c": 7.096, "beta": 109.87}, "sites": [["Ag", "1a", 0, 0, 0], ["Ag", "1f", 0, 0.5, 0.5], ["Bi", "1e", 0.5, 0.5, 0], ["Sc", "1g", 0.5, 0, 0.5], ["Se", "2m", 0.2508, 0, 0.7313], ["Se", "2n", 0.2623, 0.5, 0.267]], "relaxed_in": "r²SCAN", "starting_structure": "a calculated one from the Alexandria database"}, "values": {"mean_charges_e": {"Ag": 0.44, "Bi": 1.14, "Sc": 1.81, "Se": -0.96}, "charges_of_unlike_sites_e": {"Se1": -0.89, "Se2": -1.02}, "mean_basin_volumes_Å3": {"Ag": 19.8, "Bi": 22.7, "Sc": 11.3, "Se": 28.6}}, "ground_state": {"method": "r²SCAN", "program": "our DFT code", "energy_above_hull_meV_per_atom": 35, "magnetic_order": "none"}, "run_times": {"this_property": ["Our DFT code, r²SCAN single point with Bader charges (8 atoms, 224 k-points): 27 s on 4 vCPUs (AMD EPYC)."]}}